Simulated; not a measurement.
{"formula": "Ba8PdO2", "space_group": "C2/m", "property": "magnetic ground state among collinear orders", "method": {"name": "r²SCAN+rVV10", "program": "dft", "known_error": "On metals with no moment on V to Ni or in an f shell in our tests, it told rightly whether a magnet has a net moment or is an antiferromagnet in 4 of 7, gave moments to 7 of 18 that have no magnetic order, and made weak magnets' moments several times too large. Its competing phases and elements may have used any of our builds. Put on one zero, their energies agreed within 0.13 meV per atom in nine of ten, but about one magnetic run in fifty ended in another state."}, "notes": ["r²SCAN+rVV10 can give a metal moments that are too large, or that the real one lacks, and can choose the wrong order."], "caution": "Some of these results are doubtful; see the notes after them.", "values": {"magnetic_order": "ferromagnetic", "kind_of_order_is_decided_in_this_method": false, "net_moment_μB_per_formula_unit": 0.67, "magnetisation_T": 0.014, "spin_polarisation_at_fermi_level_percent": -9, "list_of_orders": [{"order": "parallel spins", "energy_meV_per_magnetic_atom": 0}, {"order": "no moments", "energy_meV_per_magnetic_atom": 269}]}, "structure": {"cell": {"a": 14.477, "b": 10.159, "c": 7.391, "beta": 92.34}, "sites": [["Ba", "4i", 0.1668, 0, 0.3078], ["Ba", "4i", 0.3575, 0, 0.7336], ["Ba", "8j", 0.1102, 0.1979, 0.7675], ["Pd", "2a", 0, 0, 0], ["O", "4i", 0.1936, 0, 0.6512]], "relaxed_in": "r²SCAN+rVV10", "starting_structure": "a calculated one from the Alexandria database"}, "ground_state": {"method": "r²SCAN+rVV10", "program": "dft", "energy_above_hull_meV_per_atom": 21}, "notes_on_the_results": {"notes": ["By their coarse meshes of k-points, the list's energies can be several meV off.", "The polarisation is averaged over about 0.1 eV, and is negative since it favours the minority spin.", "The magnetic order is undecided, since no order with opposed spins was tried. The values are for parallel spins. The moment lies between the atoms.", "This is the lowest state found from two collinear starts. The list's distances and energies, per Pd, are from rougher runs with fewer k-points, on the structure relaxed from parallel spins. With the two compared states relaxed and with the full k-points, the best other state lies 218 meV per Pd higher. Most of the moment lies outside the spheres of the atoms that count as magnetic, so these energies aren't couplings between those atoms' spins."]}}